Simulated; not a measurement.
{"material": "amorphous As₂₉S₇₁", "nominal_atomic_percent": {"As": 29.0, "S": 71.0}, "how_its_cells_were_made": "A learned potential (a NEP) cooled 6 melts of about 100 atoms (starting temperature 1200 K) at 0.7 K/ps, under 0.3 GPa, and another, PET-MAD, annealed them. VASP, in r²SCAN+rVV10 without spin, then relaxed each glass's atoms and volume at 0 K. The melts were cooled under a load, which was chosen to bring six trial glasses near their measured densities. So fast a quench leaves more disorder than a real glass has, and the composition may really crystallise or unmix.", "cell": "Number 6 of 6. One cell's values scatter about the glass's.", "atoms_in_the_cell": {"As": 30, "S": 73}, "structure": {"method": "A learned potential's quench, last relaxed in r²SCAN+rVV10 by our DFT code.", "cubic_cell_side_angstrom": 13.965, "positions_angstrom": {"As": [[1.68, 2.37, 11.85], [12.74, 7.34, 4.76], [1.77, 11.68, 2.87], [5.93, 0.91, 11.46], [1.94, 11.87, 6.01], [5.46, 3.05, 5.15], [10.03, 7.57, 0.07], [8.42, 10.81, 2.22], [4.7, 12.96, 0.22], [2.76, 10.46, 12.23], [1.27, 13.28, 10.64], [5.72, 9.21, 4.68], [11.44, 1.98, 2.97], [3.12, 2.42, 6.99], [6.9, 3.87, 0.55], [2.54, 1.13, 2.72], [0.39, 5.24, 7.08], [12.02, 4.45, 0.22], [3.53, 6.89, 5.19], [9.76, 5.45, 11.24], [13.24, 10.65, 11.54], [4.09, 9.94, 8.49], [9.06, 4.69, 3.36], [6.75, 8.33, 10.14], [9.94, 12.45, 7.43], [4.86, 5.39, 10.67], [7.64, 0.61, 0.82], [1.41, 5.49, 2.82], [13.25, 4.08, 9.85], [1.47, 8.32, 0.75]], "S": [[2.61, 13.54, 8.78], [2.03, 3.2, 5.06], [11.66, 1.05, 0.9], [7.96, 7.54, 1.03], [13.1, 8.34, 0.61], [9.73, 8.1, 11.67], [6.54, 13.31, 9.9], [9.48, 0.36, 8.68], [6.94, 12.76, 13.66], [2.28, 2.83, 1.14], [10.15, 3.16, 10.27], [9.7, 9.29, 8.28], [2.33, 8.28, 12.62], [1.26, 6.08, 0.61], [0.84, 7.48, 3.8], [6.39, 3.77, 10.09], [4.47, 4.28, 6.85], [5.03, 5.17, 0.24], [9.84, 5.34, 0.31], [12.73, 9.89, 7.24], [3.37, 12.45, 4.29], [5.3, 10.07, 10.45], [1.25, 4.4, 10.99], [9.7, 3.98, 8.49], [9.11, 11.11, 9.04], [5.85, 7.02, 5.19], [4.09, 4.37, 12.61], [0.93, 1.67, 4.24], [11.75, 12.08, 12.51], [11.82, 5.97, 11.6], [6.16, 6.84, 11.75], [8.2, 12.39, 5.94], [0.64, 2.49, 13.91], [9.41, 5.96, 8.94], [6.46, 9.77, 6.84], [0.01, 3.15, 7.83], [7.42, 13.81, 3.03], [9.03, 9.4, 3.92], [7.07, 9.38, 1.05], [0.22, 11.88, 4.57], [8.1, 9.39, 11.66], [6.59, 11.96, 2.97], [3.99, 10.81, 0.19], [6.49, 11.84, 6.9], [13.88, 8.42, 6.47], [6.89, 4.7, 2.66], [0.01, 1.2, 10.81], [5.77, 1.91, 0.88], [13.27, 6.11, 8.89], [10.63, 12.3, 3.95], [12.37, 10.14, 1.32], [7.58, 2.74, 5.93], [10.83, 10.4, 4.35], [1.41, 13.54, 1.57], [10.98, 10.77, 13.89], [1.93, 9.29, 9.24], [9.23, 2.52, 2.85], [4.07, 13.69, 12.11], [7.46, 0.62, 8.57], [11.66, 9.1, 8.85], [12.61, 5.27, 5.59], [4.36, 7.69, 8.17], [4.97, 2.3, 9.9], [2.66, 7.35, 9.39], [0.8, 11.33, 13.08], [13.65, 12.01, 9.73], [10.91, 2.47, 13.63], [3.47, 9.17, 4.73], [3.6, 6.02, 3.08], [1.47, 13.86, 7.09], [8.42, 4.56, 5.58], [4.72, 1.09, 6.04], [12.37, 3.95, 2.43]]}}, "density": {"method": "The volume that VASP's r²SCAN+rVV10 gave after the learned potential's quench.", "known_error": "It was about 4% under the measured density in 32 chalcogenide glasses and films.", "g_per_cm3": 2.8}, "thermal_conductivity": {"method": "Calculated by the harmonic theory of Allen and Feldman, in r²SCAN+rVV10 without spin, by our plane-wave PAW DFT code. That relaxed the cell's atoms again at its volume, to 0.003 eV/Å, and found its force constants by perturbation theory, at 300 eV and Γ. They were interpolated to 4×4×4 wavevectors. The long-ranged forces of the Born charges are left out in this cell, where the filled and empty levels at that k-point, which may be a defect's, lie within 0.5 eV, and the levels there are smeared by 0.05 eV. A mode's diffusivity sums its couplings to the others by the heat flux, and we gave that sum's delta function a Gaussian's standard deviation of 0.56 meV, which is four spacings of the lower half of the modes. The modes have Bose–Einstein statistics, and the structure is frozen at every temperature. Anharmonicity, the long free paths of sound waves, any electrons' heat and a film's interfaces are left out.", "known_error": "It usually reads low, and it failed its check on changes. For about 35 chalcogenide glasses and films at room temperature, it gave a median of about 0.75 of the measured value, and 0.6 to 1.15 for eight in ten. Most bulk selenides read about 0.7, as did Ge₂Sb₂Te₅, the best-measured film, while one laboratory's films and two Te-rich glasses mostly read high. It followed the changes among bulk Ge–Ga–Se glasses, but among like tellurides it did worse than assuming none. Other temperatures are unchecked, and many such glasses soften or crystallise below 600 K.", "cautions": ["Some of these results are doubtful; see the notes after them."], "at_300_k_w_per_m_k": 0.19, "along_x_y_and_z_at_300_k_w_per_m_k": [0.155, 0.191, 0.225], "by_temperature_w_per_m_k": {"100 K": 0.164, "150 K": 0.178, "200 K": 0.184, "250 K": 0.188, "300 K": 0.19, "400 K": 0.193, "500 K": 0.194, "600 K": 0.194}, "notes_on_the_results": {"cautions": ["In this cell, some interpolated modes away from Γ are imaginary, and are left out."]}}, "run_times": ["r²SCAN+rVV10 relaxation, perturbation theory and Allen–Feldman sums in our DFT code (103 atoms): 535 s on 16 vCPUs (AMD EPYC)."]}